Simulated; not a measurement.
{"material": "amorphous B₃₉N₂₂H₂₁Si₁₈ at 2.018 g/cm³", "family": "covalent amorphous films", "design": {"base": "B", "second": "Si", "second_percent": 18, "third": "N", "third_percent": 22, "fourth": "H", "fourth_percent": 21, "packing": 79}, "nominal_atomic_percent": {"B": 39.0, "H": 21.0, "N": 22.0, "Si": 18.0}, "method": "Learned potentials (NEPs) cooled 6 melts of about 117 atoms (starting temperature 2900 to 3500 K) at 6.4 to 30 K/ps, at the design's density. Of several coolings of each, the amorphous one of lowest energy was annealed by the learned potential PET-MAD. The amorphous ones were 6 from NEP89. r²SCAN+rVV10 then relaxed each glass's atoms at 0 K. Springs hindered gas molecules from forming while it was hot, and where there is Si they also hinder any O from bonding to C or H. The density is an input. So fast a quench leaves far more dangling bonds than a real film has, and the composition may really crystallise or unmix. VASP then calculated the cells in r²SCAN+rVV10 at one k-point, without spin. A cell counts as relaxed if no force is over 0.15 eV/Å. A learned potential proposes how the ions follow a strain or a field, and directions in which it slides are pinned. That can leave one cell's modulus a fifth too high. The moduli are Voigt's averages, an upper bound. Neighbours are counted within 0.4 Å of the sum of their covalent radii but not across four-membered rings, and their means are over the atoms other than hydrogen. The mean bond length averages each kind of bond's median, and leaves out bonds to hydrogen. The formation energy is from the elements' crystals and molecules, whose runs had their own cutoff and k-meshes, with no correction. The electrons' responses are plain r²SCAN's. The spectrum is of independent electrons on a finer mesh, with the empty bands raised by HSE06's shift. The index is at 633 nm, from ε∞ in a finite field, with that spectrum's dispersion. A defect's absorption can pull a cell's index below √ε∞.", "check_against_measurements": {"summary": "Against measurements on deposited films, at their measured densities, this method's mean error, and its root-mean-square error in a change, were: Young's modulus 15% high and 31% (9 cases, and 4 with no value); index 31% high and 76% (10 cases, and 7 with no value); dielectric constant κ 4% low and 23% (13 cases, and 1 with no value). Over amorphous materials of all sorts, they were 1% high and 2% for 50 bond lengths, and 1% high and 13% for 53 coordination numbers. The index did no better than predicting no change. No formation energy or thermal conductivity was compared.", "properties": {"Young's modulus": {"bar": "missed, with an error in a change of 31%, against a bar of 22% and 143% for predicting no change", "least_change_taken_as_resolved": "37%"}, "dielectric constant κ": {"bar": "missed, with an error in a change of 23%, against a bar of 15% and 40% for predicting no change", "least_change_taken_as_resolved": "27%"}, "mean bond length": {"bar": "missed, with an error in a change of 2.7% among films, against a bar of 2% and 22% for predicting no change", "least_change_taken_as_resolved": "4%"}, "mean coordination number": {"bar": "missed, with an error in a change of 13% (15% among films), against a bar of 10% and 69% for predicting no change", "least_change_taken_as_resolved": "17%"}}, "failed": {"refractive index": "an error in a change of 76%, against a bar of 3.5% and 18% for predicting no change"}}, "caution": "Some of these results are doubtful; see the notes after them.", "density_g_per_cm3": {"mean": 2.018, "standard_error": 0.0, "cells": 6}, "youngs_modulus_gpa": {"mean": 118.063, "standard_error": 3.109, "cells": 6}, "mean_coordination": {"mean": 3.973, "standard_error": 0.014, "cells": 6}, "mean_bond_length_angstrom": {"mean": 1.764, "standard_error": 0.003, "cells": 6}, "formation_energy_ev_per_atom": {"mean": -0.366, "standard_error": 0.01, "cells": 6}, "pressure_gpa": {"mean": 0.133, "standard_error": 0.408, "cells": 6}, "reuss_lower_bound_on_youngs_modulus_gpa": 97.252, "neighbours": {"B": {"B": {"number": 2.462, "median_distance_angstrom": 1.776}, "H": {"number": 0.429, "median_distance_angstrom": 1.196}, "N": {"number": 1.172, "median_distance_angstrom": 1.454}, "Si": {"number": 0.418, "median_distance_angstrom": 2.029}}, "H": {"B": {"number": 0.796, "median_distance_angstrom": 1.196}, "N": {"number": 0.054, "median_distance_angstrom": 1.022}, "Si": {"number": 0.218, "median_distance_angstrom": 1.487}}, "N": {"B": {"number": 2.078, "median_distance_angstrom": 1.454}, "H": {"number": 0.052, "median_distance_angstrom": 1.022}, "Si": {"number": 0.909, "median_distance_angstrom": 1.744}}, "Si": {"B": {"number": 0.905, "median_distance_angstrom": 2.029}, "H": {"number": 0.254, "median_distance_angstrom": 1.487}, "N": {"number": 1.111, "median_distance_angstrom": 1.744}, "Si": {"number": 1.746, "median_distance_angstrom": 2.377}}}, "notes_on_the_results": {"known_limit": "A later test found that the cells of amorphous B₃₉N₂₂H₂₁Si₁₈ at 2.018 g/cm³ (a packing of 79) have partly unmixed. On average, N is 40% of the atoms in a cell's richer half and 4% in the other, where a random mix would give about 28% and 16%. The means over the cells may therefore depend on their size, and needn't be a uniform film's. ", "remarks": ["Cell 1 gave no response to a field. The electrons didn't reach self-consistency.", "Cell 2 gave no response to a field. Its ε∞ was very uneven or far too large, as a level in the gap can make it, and is left out.", "Cell 3 gave no response to a field. Its ε∞ was very uneven or far too large, as a level in the gap can make it, and is left out.", "Cell 4 gave no response to a field. Its ε∞ was very uneven or far too large, as a level in the gap can make it, and is left out.", "HSE06's highest filled and lowest empty levels at Γ, which may be a defect's, lie 0.86, 1.26, 0.74, 0.89 eV apart in the cells. It puts the six levels on each side of the gap 0.54 eV further apart, on average, than r²SCAN does."]}, "run_times": ["melt and quenches on learned NEPs in LAMMPS, and an anneal on PET-MAD-S 1.6, 6 runs (115 to 119 atoms): 6,173 to 7,317 s each on 4 vCPUs (AMD EPYC).", "r²SCAN+rVV10 relaxation in VASP, 6 runs (115 to 119 atoms): 376 to 942 s each on 16 vCPUs (AMD EPYC, Intel Xeon).", "r²SCAN response to a field in VASP, with no result: 2,449 s on 16 vCPUs (AMD EPYC).", "r²SCAN+rVV10 elastic constants in VASP, 6 runs (115 to 119 atoms): 674 to 1,167 s each on 16 vCPUs (AMD EPYC, Intel Xeon).", "HSE06 levels in VASP, 4 runs (115 to 117 atoms): 80 to 113 s each on 16 vCPUs (AMD EPYC).", "r²SCAN optical spectrum in VASP, 4 runs (115 to 117 atoms): 232 to 474 s each on 16 vCPUs (AMD EPYC, Intel Xeon).", "r²SCAN response to a field in VASP, 3 runs (115 to 117 atoms): 1,289 to 1,446 s each on 16 vCPUs (AMD EPYC).", "r²SCAN+rVV10 force constants in VASP, 3 runs (115 to 117 atoms): 502 to 708 s each on 16 vCPUs (AMD EPYC, Intel Xeon)."]}